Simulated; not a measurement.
{"formula": "Cs2AgYF6", "space_group": "Fm-3m", "property": "spin–orbit splittings at the band edges", "method": {"name": "r²SCAN with spin–orbit coupling", "program": "dft", "known_error": "In our tests on 11 semiconductors with no atom heavier than tellurium, r²SCAN's split-off energies were typically 5% under the measured ones (in Carrier and Wei, arXiv:cond-mat/0403409), while its gaps are usually too narrow, and its spin splittings have had only one test against measurement (Sakano et al., arXiv:1205.3005)."}, "notes": ["The bands, and so the gap, were made self-consistent with spin–orbit coupling, with no atom moved.", "The crystal has an inversion, which with time reversal keeps every level twofold, so no band's spins are split.", "The remaining notes are on the crystal's structure and ground state.", "r²SCAN puts Cu's and Ag's filled d levels too high, so such a compound's gap is typically 1 to 2 eV too narrow, and can close."], "values": {"r²SCAN_gap_without_the_coupling_eV": 3.89, "r²SCAN_gap_with_the_coupling_eV": 3.83, "valence_top_at": "L", "conduction_bottom_at": "Γ", "valence_spin_splitting_meV": 0, "valence_spin_splitting_coefficient_α_eV_Å": 0, "conduction_spin_splitting_meV": 0, "conduction_spin_splitting_coefficient_α_eV_Å": 0}, "structure": {"cell": {"a": 9.222}, "sites": [["Cs", "8c", 0.25, 0.25, 0.25], ["Ag", "4a", 0, 0, 0], ["Y", "4b", 0.5, 0.5, 0.5], ["F", "24e", 0.2651, 0, 0]], "relaxed_in": "r²SCAN", "starting_structure": "a calculated one from the Materials Project"}, "ground_state": {"method": "r²SCAN", "program": "dft", "energy_above_hull_meV_per_atom": 3, "magnetic_order": "none"}, "notes_on_the_results": {"notes": ["Without the coupling, neither edge is a threefold level that lies clear of the other bands, so no split-off energy is given."]}, "run_times": {"this_property": ["r²SCAN+SOC single point with band energies (10 atoms, 4×4×4 k-mesh, with a search for the band edges over many further k-points): 6 s on 16 vCPUs (AMD EPYC)."]}}